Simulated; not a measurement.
{"series": "Wet etching of Si(NH₂)₂(OH)–NHSiH₃, with 1 further water molecule", "what_changes": "the etchant", "about": "These values are gathered from the members' own records, and the series may have further members that aren't given here. A pair of members is compared in the methods that have both. The methods disagree on it if two put it in opposite orders, each by more than any stated margin, and it's otherwise too close to tell if one is within that margin. Signs are counted likewise. A percentage is null where the mean size is within the margin. Agreement between methods doesn't show that they're right.", "quantities": [{"quantity": "the free-energy barrier at 25 °C, in kJ/mol, as the largest rise from the separate reactants, their complex or an intermediate", "methods_and_checks": ["Each cluster is a free molecule, whose name gives the bond that breaks after a dash, or as atoms 1 and 2 of its SMILES, and one step's rate isn't a film's etch rate. The functionals' values are def2-TZVPD single points by PySCF 2.15.1, in SMD water unless another continuum is named, on B3LYP-D4's structures, which a learned potential proposed, and with B3LYP-D4's vibrations. Any CCSD(T) is Psi4 1.11's DLPNO, with MP2's correction to the basis limit and ωB97M-V's solvation. The separate reactants are the cluster alone, and the etchant with its waters, each at 1 mol/L but for water, which is pure. Every method's barrier is along the path whose top is the lowest found by ωB97M-V, though it may start from a minimum beside that path, and every method's highest free energy is on that same path, which needn't be the lowest by the other methods. These calculations missed their check against measurements. ωB97M-V's barriers are 13 kJ/mol (17%) off on average for molecules in water, and order 49 of 53 clearly different pairs rightly, but its differences are about as far off as the measured ones are large. Against films' etch rates it's 27 kJ/mol (30%) off for Si, Ge and their compounds, and 44 (54%) too low for metals' oxides. It orders only 24 of 35 clear pairs of films rightly, and wrongly makes nitride faster than silica in dilute HF, and Ge slower than Si in H₂O₂.", {"for": ["OH⁻", "H₃O⁺ (hydrolysis)", "F⁻", "HF₂⁻"], "about": "The continuum alone hydrates a small ion too weakly, so with few waters the separate reactants lie too high, by tens of kJ/mol where there are none, and the levels above them are too low. The barrier can still be much higher, with so little water to carry a proton or hydrate the group that leaves."}, {"for": ["OH⁻", "H₃O⁺ (hydrolysis)"], "about": "Water's own path also runs in such a bath, so a barrier above water's doesn't mean that this etchant slows the step."}]}, {"quantity": "the path's highest free energy above the separate reactants at 25 °C, in kJ/mol", "methods_and_checks": ["Each cluster is a free molecule, whose name gives the bond that breaks after a dash, or as atoms 1 and 2 of its SMILES, and one step's rate isn't a film's etch rate. The functionals' values are def2-TZVPD single points by PySCF 2.15.1, in SMD water unless another continuum is named, on B3LYP-D4's structures, which a learned potential proposed, and with B3LYP-D4's vibrations. Any CCSD(T) is Psi4 1.11's DLPNO, with MP2's correction to the basis limit and ωB97M-V's solvation. The separate reactants are the cluster alone, and the etchant with its waters, each at 1 mol/L but for water, which is pure. Every method's barrier is along the path whose top is the lowest found by ωB97M-V, though it may start from a minimum beside that path, and every method's highest free energy is on that same path, which needn't be the lowest by the other methods. These calculations missed their check against measurements. ωB97M-V's barriers are 13 kJ/mol (17%) off on average for molecules in water, and order 49 of 53 clearly different pairs rightly, but its differences are about as far off as the measured ones are large. Against films' etch rates it's 27 kJ/mol (30%) off for Si, Ge and their compounds, and 44 (54%) too low for metals' oxides. It orders only 24 of 35 clear pairs of films rightly, and wrongly makes nitride faster than silica in dilute HF, and Ge slower than Si in H₂O₂.", {"for": ["OH⁻", "H₃O⁺ (hydrolysis)", "F⁻", "HF₂⁻"], "about": "The continuum alone hydrates a small ion too weakly, so with few waters the separate reactants lie too high, by tens of kJ/mol where there are none, and the levels above them are too low. The barrier can still be much higher, with so little water to carry a proton or hydrate the group that leaves."}, {"for": ["OH⁻", "H₃O⁺ (hydrolysis)"], "about": "Water's own path also runs in such a bath, so a barrier above water's doesn't mean that this etchant slows the step."}], "members": [{"member": "water", "ωB97M-V": 74.0, "PBE0-D3(BJ)": 66.8, "r²SCAN-D4": 56.5, "LC-ωPBE-D3(BJ)": 70.8, "CCSD(T)": 82.9, "ωB97M-V in C-PCM": 80.7}, {"member": "OH⁻", "ωB97M-V": 42.5, "PBE0-D3(BJ)": 45.6, "r²SCAN-D4": 39.3, "LC-ωPBE-D3(BJ)": 48.0, "CCSD(T)": 44.8, "ωB97M-V in C-PCM": 34.3}, {"member": "H₃O⁺ (hydrolysis)", "ωB97M-V": 4.0, "PBE0-D3(BJ)": -8.7, "r²SCAN-D4": -12.4, "LC-ωPBE-D3(BJ)": -6.4, "CCSD(T)": 2.2, "ωB97M-V in C-PCM": -4.8}, {"member": "HF", "ωB97M-V": 21.4, "PBE0-D3(BJ)": 17.9, "r²SCAN-D4": 9.3, "LC-ωPBE-D3(BJ)": 18.3, "CCSD(T)": 24.4, "ωB97M-V in C-PCM": 30.6}, {"member": "F⁻", "ωB97M-V": 45.9, "PBE0-D3(BJ)": 47.3, "r²SCAN-D4": 36.8, "LC-ωPBE-D3(BJ)": 53.4, "CCSD(T)": 45.2, "ωB97M-V in C-PCM": 57.0}, {"member": "HF₂⁻", "ωB97M-V": 53.6, "PBE0-D3(BJ)": 56.4, "r²SCAN-D4": 46.3, "LC-ωPBE-D3(BJ)": 56.5, "CCSD(T)": 59.6, "ωB97M-V in C-PCM": 69.0}, {"member": "H₃PO₄", "ωB97M-V": 4.6, "PBE0-D3(BJ)": -3.0, "r²SCAN-D4": -4.8, "LC-ωPBE-D3(BJ)": -0.6, "ωB97M-V in C-PCM": 16.4}], "agreement": {"margin": 4.0, "all methods": {"on_each_member's_sign": {"agree": 5, "disagree": 1, "too_close_to_tell": 1}, "on_each_pair's_order": {"agree": 17, "disagree": 0, "too_close_to_tell": 4}}, "PBE0-D3(BJ) against ωB97M-V": {"on_each_member's_sign": {"agree": 5, "disagree": 0, "too_close_to_tell": 2}, "on_each_pair's_order": {"agree": 19, "disagree": 0, "too_close_to_tell": 2}, "mean_difference": -3.39, "mean_absolute_difference_as_percent_of_the_mean_size": 15.6, "mean_absolute_difference_in_changes_between_members_as_percent_of_their_mean_size": 23.1}, "r²SCAN-D4 against ωB97M-V": {"on_each_member's_sign": {"agree": 5, "disagree": 1, "too_close_to_tell": 1}, "on_each_pair's_order": {"agree": 19, "disagree": 0, "too_close_to_tell": 2}, "mean_difference": -10.7, "mean_absolute_difference_as_percent_of_the_mean_size": 30.5, "mean_absolute_difference_in_changes_between_members_as_percent_of_their_mean_size": 19.3}, "LC-ωPBE-D3(BJ) against ωB97M-V": {"on_each_member's_sign": {"agree": 5, "disagree": 0, "too_close_to_tell": 2}, "on_each_pair's_order": {"agree": 18, "disagree": 0, "too_close_to_tell": 3}, "mean_difference": -0.857, "mean_absolute_difference_as_percent_of_the_mean_size": 15.4, "mean_absolute_difference_in_changes_between_members_as_percent_of_their_mean_size": 24.4}, "ωB97M-V in C-PCM against ωB97M-V": {"on_each_member's_sign": {"agree": 6, "disagree": 0, "too_close_to_tell": 1}, "on_each_pair's_order": {"agree": 18, "disagree": 0, "too_close_to_tell": 3}, "mean_difference": 5.31, "mean_absolute_difference_as_percent_of_the_mean_size": 28.9, "mean_absolute_difference_in_changes_between_members_as_percent_of_their_mean_size": 35.2}, "CCSD(T) against ωB97M-V": {"on_each_member's_sign": {"agree": 5, "disagree": 0, "too_close_to_tell": 1}, "on_each_pair's_order": {"agree": 14, "disagree": 0, "too_close_to_tell": 1}, "mean_difference": 2.95, "mean_absolute_difference_as_percent_of_the_mean_size": 9.4, "mean_absolute_difference_in_changes_between_members_as_percent_of_their_mean_size": 16.5}}}, {"quantity": "the free energy of the whole reaction with the neutral reagent, between separate molecules with no explicit water at 25 °C, in kJ/mol", "methods_and_checks": ["Each cluster is a free molecule, whose name gives the bond that breaks after a dash, or as atoms 1 and 2 of its SMILES, and one step's rate isn't a film's etch rate. The functionals' values are def2-TZVPD single points by PySCF 2.15.1, in SMD water unless another continuum is named, on B3LYP-D4's structures, which a learned potential proposed, and with B3LYP-D4's vibrations. Any CCSD(T) is Psi4 1.11's DLPNO, with MP2's correction to the basis limit and ωB97M-V's solvation. The separate reactants are the cluster alone, and the etchant with its waters, each at 1 mol/L but for water, which is pure.", "Against eight measured equilibria, ωB97M-V's net reactions are 28 kJ/mol (109%) too favourable for the four in which HF replaces a borate's OH, and 6 (47%) off on average for the rest.", {"for": ["HF"], "about": "Against the NBS tables (Wagman et al., J. Phys. Chem. Ref. Data 11, Suppl. 2, 1982), ωB97M-V in SMD hydrates a lone HF 14 kJ/mol (43%) too weakly, and a water 4 kJ/mol (16%) too strongly, which by itself makes the side with HF too high."}], "members": [{"member": "water", "ωB97M-V": -39.7, "PBE0-D3(BJ)": -37.1, "r²SCAN-D4": -42.0, "LC-ωPBE-D3(BJ)": -36.2, "CCSD(T)": -38.1, "ωB97M-V in C-PCM": -42.7}, {"member": "HF", "ωB97M-V": -82.7, "PBE0-D3(BJ)": -78.6, "r²SCAN-D4": -87.0, "LC-ωPBE-D3(BJ)": -78.6, "CCSD(T)": -80.7, "ωB97M-V in C-PCM": -83.0}, {"member": "H₃PO₄", "note": "The form of N[Si](N)(O)OP(=O)(O)O that is used has NH₃(Si) and O(P) in place of the named form's NH₂(Si) and OH(P), since none was found that is clearly lower by ωB97M-V.", "ωB97M-V": -62.8, "PBE0-D3(BJ)": -65.2, "r²SCAN-D4": -69.1, "LC-ωPBE-D3(BJ)": -65.9, "CCSD(T)": -62.4, "ωB97M-V in C-PCM": -55.9}], "agreement": {"margin": 4.0, "all methods": {"on_each_member's_sign": {"agree": 3, "disagree": 0}, "on_each_pair's_order": {"agree": 3, "disagree": 0}}, "PBE0-D3(BJ) against ωB97M-V": {"on_each_member's_sign": {"agree": 3, "disagree": 0}, "on_each_pair's_order": {"agree": 3, "disagree": 0}, "mean_difference": 1.43, "mean_absolute_difference_as_percent_of_the_mean_size": 4.9, "mean_absolute_difference_in_changes_between_members_as_percent_of_their_mean_size": 15.1}, "r²SCAN-D4 against ωB97M-V": {"on_each_member's_sign": {"agree": 3, "disagree": 0}, "on_each_pair's_order": {"agree": 3, "disagree": 0}, "mean_difference": -4.3, "mean_absolute_difference_as_percent_of_the_mean_size": 7.0, "mean_absolute_difference_in_changes_between_members_as_percent_of_their_mean_size": 9.3}, "LC-ωPBE-D3(BJ) against ωB97M-V": {"on_each_member's_sign": {"agree": 3, "disagree": 0}, "on_each_pair's_order": {"agree": 3, "disagree": 0}, "mean_difference": 1.5, "mean_absolute_difference_as_percent_of_the_mean_size": 5.8, "mean_absolute_difference_in_changes_between_members_as_percent_of_their_mean_size": 16.7}, "CCSD(T) against ωB97M-V": {"on_each_member's_sign": {"agree": 3, "disagree": 0}, "on_each_pair's_order": {"agree": 3, "disagree": 0}, "mean_difference": 1.33, "mean_absolute_difference_as_percent_of_the_mean_size": 2.2, "mean_absolute_difference_in_changes_between_members_as_percent_of_their_mean_size": 3.7}, "ωB97M-V in C-PCM against ωB97M-V": {"on_each_member's_sign": {"agree": 3, "disagree": 0}, "on_each_pair's_order": {"agree": 3, "disagree": 0}, "mean_difference": 1.2, "mean_absolute_difference_as_percent_of_the_mean_size": 5.5, "mean_absolute_difference_in_changes_between_members_as_percent_of_their_mean_size": 23.0}}}]}